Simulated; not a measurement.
{"formula": "CuBr", "space_group": "F-43m", "property": "the optical frequencies, with the atoms that move in each", "method": {"name": "lattice dynamics at Γ, starting from the crystal as relaxed in r²SCAN-L", "program": "VASP 6.6.1", "run_in": "r²SCAN-L", "as_run": ["VASP calculated the vibrations at Γ from displacements in r²SCAN-L, for the relaxed crystal."], "in_general": "The harmonic frequencies at the zone centre of the primitive cell are calculated in the ground state's own method and magnetic order, for a metal or an insulator. They leave out the longitudinal shift, anharmonicity and the rest of the zone, so they can't show that a crystal is stable. Against 15 or more crystals' measurements, r²SCAN's and HSE06's highest frequency was typically 2 or 3% off, more if soft. Our DFT code gives the force constants, or VASP the forces on displaced atoms, from which our own scripts take them. The scripts impose the crystal's symmetry and the acoustic sum rule, and find the modes."}, "notes": ["VASP calculated the vibrations at Γ from displacements in r²SCAN-L, for the relaxed crystal."], "values": {"lowest_optical_vibration_at_Γ_in_cm⁻¹": 126, "highest_vibration_at_Γ_without_the_longitudinal_shift_in_cm⁻¹": 126}, "structure": {"cell": {"a": 5.674}, "sites": [["Cu", "4a", 0, 0, 0], ["Br", "4c", 0.25, 0.25, 0.25]], "relaxed_in": "r²SCAN-L", "starting_structure": "a measured one from the Crystallography Open Database"}, "notes_on_the_results": {"notes": ["Optical vibrations at Γ in cm⁻¹: 126 (×3). Its kinetic energy is 56% Cu and 44% Br. In a polar crystal these are the transverse frequencies.", "Each element's frequency in cm⁻¹, if one of its atoms moved in every primitive cell, all in step, with the other atoms held, as a root mean square over sites and directions: Cu 94 and Br 84. The root mean square of all the frequencies at Γ, with the three acoustic ones as zero, is 89 cm⁻¹."]}, "run_times": {"this_calculation": ["VASP, r²SCAN-L forces in one displaced cell for Γ phonons, 2 runs (2 atoms, 9×9×9 k-mesh): 53 to 58 s each on 16 vCPUs (AMD EPYC)."]}}